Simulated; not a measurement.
{"formula": "Sr2Pd4Sn3Ge", "space_group": "P-4m2", "property": "relaxed structure and formation energy", "method": {"name": "r²SCAN", "program": "dft", "known_error": "On alloys and other crystals with few anions or none in our tests, it missed measured formation enthalpies by 0.05 eV per atom and volumes by 1.5% on average. Its competing phases and elements may have used any of our builds. Put on one zero, their energies agreed within 0.13 meV per atom in nine of ten, but about one magnetic run in fifty ended in another state."}, "notes": ["A learned potential took the relaxation's first steps, and DFT finished it. No distortion of lower symmetry was looked for, except any that an order of spins or orbitals brings, so the crystal may be unstable against one.", "The values with spin–orbit coupling rest on a further run, with no atom moved. All the others leave it out.", "The hull is built from a list of measured and predicted phases of these elements, in the same method. Most of those were relaxed by a learned potential and then loosely by DFT, which in a few left the potential's cell as it was.", "In our tests the cohesive energies of 22 transition metals missed by 0.4 eV per atom on average, and a compound carries its elements' errors in proportion.", "The states at the Fermi level are averaged over about 0.1 eV.", "A label such as Pd1 counts that element's sites, in the structure's order.", "Our list of phases has no other structure of this formula, so none was compared.", "r²SCAN puts grey tin, the reference for Sn, about 0.1 eV per atom too far below white tin, the metal (against the real difference in Mehl et al., arXiv:2010.07168). So a metal's formation energy can be about 0.1 eV too high for each Sn atom, as our fit to measured intermetallics also finds, with a wide scatter. That changes its energy above the hull only where elemental Sn is a competing phase."], "structure": {"cell": {"a": 4.601, "c": 10.642}, "sites": [["Sr", "2g", 0, 0.5, 0.2532], ["Pd", "1a", 0, 0, 0], ["Pd", "1b", 0.5, 0.5, 0], ["Pd", "2g", 0, 0.5, 0.6225], ["Sn", "1c", 0.5, 0.5, 0.5], ["Sn", "2g", 0, 0.5, 0.8748], ["Ge", "1d", 0, 0, 0.5]], "relaxed_in": "r²SCAN", "before_relaxation": {"source": "a calculated one from the Alexandria database", "space_group": "P-4m2", "cell": {"a": 4.608, "c": 10.856}, "sites": [["Sr", "2g", 0, 0.5, 0.2542], ["Pd", "1a", 0, 0, 0], ["Pd", "1b", 0.5, 0.5, 0], ["Pd", "2g", 0, 0.5, 0.6254], ["Sn", "1c", 0.5, 0.5, 0.5], ["Sn", "2g", 0, 0.5, 0.8737], ["Ge", "1d", 0, 0, 0.5]]}}, "values": {"formation_energy_eV_per_atom": -0.712, "energy_above_hull_meV_per_atom": 30, "cohesive_energy_eV_per_atom": 4.08, "band_gap_eV": 0.0, "states_at_fermi_level_per_eV_per_atom": 0.49, "unenhanced_sommerfeld_coefficient_mJ_per_K2_per_mol_of_atoms": 1.16, "density_g_per_cm3": 7.59, "volume_Å3_per_atom": 22.53, "magnetic_order": "none", "formation_energy_with_spin_orbit_eV_per_atom": -0.709, "band_gap_with_spin_orbit_eV": 0.0, "states_at_fermi_level_with_spin_orbit_per_eV_per_atom": 0.49, "dimensions_of_bonding": 3, "is_polar": false, "nearest_neighbours_Å": {"Pd–Ge": 2.64, "Pd–Sn": 2.64, "Sr–Sn": 3.49}, "neighbours": {"Sr": "6 Sn (2 at 3.49 and 4 at 3.53 Å), 2 Ge at 3.49 Å and 8 Pd (4 at 3.51 and 4 at 3.54 Å) [1 more Sn at 4.03 Å]", "Pd1 and Pd2": "4 Sn at 2.66 Å, 4 Pd at 3.25 Å and 4 Sr at 3.54 Å", "Pd3": "3 Sn (2 at 2.64 and 1 at 2.68 Å), 2 Ge at 2.64 Å and 4 Sr at 3.51 Å", "Sn1": "4 Pd at 2.64 Å, 4 Ge at 3.25 Å and 4 Sr at 3.49 Å", "Sn2": "5 Pd (4 at 2.66 and 1 at 2.68 Å) and 4 Sr at 3.53 Å [1 more Sr at 4.03 Å]", "Ge": "4 Pd at 2.64 Å, 4 Sn at 3.25 Å and 4 Sr at 3.49 Å"}, "lowest_mixture_of_other_formulas": [{"formula": "SrPd2Sn2", "space_group": "P2_1/m", "share_of_atoms": 0.75, "formation_energy_eV_per_atom": -0.747, "structure_is_from": "OQMD"}, {"formula": "SrPd2Ge2", "space_group": "I4/mmm", "share_of_atoms": 0.25, "formation_energy_eV_per_atom": -0.731, "structure_is_from": "the Materials Project"}], "energy_above_that_mixture_meV_per_atom": 30}, "notes_on_the_results": {"notes": ["The formation energy is relative to fcc Sr (ferromagnetic in r²SCAN, unlike the real metal; the moments lower that metal by about 8 meV per Sr atom), fcc Pd (ferromagnetic in r²SCAN, unlike the real metal; the moments lower that metal by about 10 meV per Pd atom), grey Sn and diamond Ge.", "No lower state came from starting with parallel spins."]}, "run_times": {"relaxation_and_ground_state": ["The learned potential PET-MAD, first guess at the structure, which DFT may not use (10 atoms): 13 s on 4 vCPUs (AMD EPYC).", "r²SCAN single point, 5 runs (10 atoms): from 14 s (144 k-points, light settings) to 30 s (384 k-points) on 4 vCPUs (AMD EPYC), summing to 1.8 min.", "r²SCAN relaxation (10 atoms, 192 k-points, 5 steps): 12 s on 16 vCPUs (AMD EPYC).", "r²SCAN single point with band energies (10 atoms, 196 k-points, bands at 121 k-points): 17 s on 16 vCPUs (AMD EPYC).", "r²SCAN single point with density of states (10 atoms, 147 k-points, 1,176-point k-mesh for the density of states): 17 s on 16 vCPUs (AMD EPYC).", "r²SCAN+SOC single point with density of states (10 atoms, 147 k-points, 1,176-point k-mesh for the density of states): 46 s on 16 vCPUs (AMD EPYC).", "Together these used 32 vCPU-minutes."]}}